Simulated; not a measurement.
{"formula": "Ba2PtAuAl4", "space_group": "Amm2", "property": "relaxed structure and formation energy", "method": {"name": "r²SCAN", "program": "dft", "known_error": "On alloys and other crystals with few anions or none in our tests, it missed measured formation enthalpies by 0.05 eV per atom and volumes by 1.5% on average. Its competing phases and elements may have used any of our builds. Put on one zero, their energies agreed within 0.13 meV per atom in nine of ten, but about one magnetic run in fifty ended in another state."}, "notes": ["A learned potential took the relaxation's first steps, and DFT finished it. No distortion of lower symmetry was looked for, except any that an order of spins or orbitals brings, so the crystal may be unstable against one.", "The values with spin–orbit coupling rest on a further run, with no atom moved. All the others leave it out.", "The hull is built from a list of measured and predicted phases of these elements, in the same method. Most of those were relaxed by a learned potential and then loosely by DFT, which in a few left the potential's cell as it was.", "In our tests the cohesive energies of 22 transition metals missed by 0.4 eV per atom on average, and a compound carries its elements' errors in proportion.", "The states at the Fermi level are averaged over about 0.1 eV.", "A label such as Ba1 counts that element's sites, in the structure's order.", "The formation energy is relative to bcc Ba, fcc Pt, fcc Au and fcc Al.", "Our list of phases has no other structure of this formula, so none was compared."], "values": {"formation_energy_eV_per_atom": -0.716, "energy_above_hull_meV_per_atom": 16, "cohesive_energy_eV_per_atom": 4.16, "band_gap_eV": 0.0, "states_at_fermi_level_per_eV_per_atom": 0.5, "unenhanced_sommerfeld_coefficient_mJ_per_K2_per_mol_of_atoms": 1.17, "density_g_per_cm3": 6.45, "volume_Å3_per_atom": 24.94, "magnetic_order": "none", "formation_energy_with_spin_orbit_eV_per_atom": -0.725, "band_gap_with_spin_orbit_eV": 0.0, "states_at_fermi_level_with_spin_orbit_per_eV_per_atom": 0.51, "dimensions_of_bonding": 3, "is_polar": true, "nearest_neighbours_Å": {"Pt–Al": 2.54, "Au–Al": 2.6, "Ba–Pt": 3.33, "Ba–Au": 3.39}, "neighbours": {"Ba1": "3 Pt (1 at 3.33 and 2 at 3.65 Å), 10 Al (4 at 3.60, 2 at 3.65 and 4 at 3.84 Å) and 4 Ba (2 at 3.86 and 2 at 4.29 Å)", "Ba2": "3 Au (1 at 3.39 and 2 at 3.60 Å), 10 Al (4 at 3.66, 2 at 3.67 and 4 at 3.88 Å) and 4 Ba (2 at 3.86 and 2 at 4.29 Å)", "Pt": "6 Al (2 at 2.54 and 4 at 2.57 Å) and 3 Ba (1 at 3.33 and 2 at 3.65 Å)", "Au": "6 Al (2 at 2.60 and 4 at 2.63 Å) and 3 Ba (1 at 3.39 and 2 at 3.60 Å)", "Al1": "2 Pt at 2.57 Å, 1 Au at 2.60 Å, 3 Al (1 at 2.69 and 2 at 2.82 Å) and 5 Ba (1 at 3.65, 2 at 3.66 and 2 at 3.84 Å)", "Al2": "1 Pt at 2.54 Å, 2 Au at 2.63 Å, 3 Al (2 at 2.82 and 1 at 2.87 Å) and 5 Ba (2 at 3.60, 1 at 3.67 and 2 at 3.88 Å)"}, "lowest_mixture_of_other_formulas": [{"formula": "BaPt2Al5", "space_group": "Immm", "share_of_atoms": 0.412, "formation_energy_eV_per_atom": -0.866, "structure_is_from": "OQMD"}, {"formula": "BaAuAl", "space_group": "P2_13", "share_of_atoms": 0.375, "formation_energy_eV_per_atom": -0.702, "structure_is_from": "OQMD"}, {"formula": "Ba7Al10", "space_group": "R-3m", "share_of_atoms": 0.125, "formation_energy_eV_per_atom": -0.299, "structure_is_from": "the Materials Project"}, {"formula": "BaPtAl2", "space_group": "Cmcm", "share_of_atoms": 0.088, "formation_energy_eV_per_atom": -0.858, "structure_is_by_analogy": true}], "energy_above_that_mixture_meV_per_atom": 16}, "structure": {"cell": {"a": 7.402, "b": 4.292, "c": 12.562}, "sites": [["Ba", "2a", 0, 0, 0], ["Ba", "2b", 0.5, 0, 0.0874], ["Pt", "2a", 0, 0, 0.2648], ["Au", "2b", 0.5, 0, 0.8178], ["Al", "4c", 0.1815, 0, 0.7302], ["Al", "4c", 0.3061, 0, 0.3564]], "relaxed_in": "r²SCAN", "before_relaxation": {"source": "a calculated one from the Open Quantum Materials Database", "space_group": "Amm2", "cell": {"a": 7.448, "b": 4.304, "c": 12.529}, "sites": [["Ba", "2a", 0, 0, 0], ["Ba", "2b", 0.5, 0, 0.0897], ["Pt", "2a", 0, 0, 0.2671], ["Au", "2b", 0.5, 0, 0.8185], ["Al", "4c", 0.1818, 0, 0.7281], ["Al", "4c", 0.305, 0, 0.3612]]}}, "notes_on_the_results": {"notes": ["No moments survive from a start with parallel spins."]}, "run_times": {"relaxation_and_ground_state": ["The learned potential PET-MAD, first guess at the structure, which DFT may not use (8 atoms): 14 s on 4 vCPUs (AMD EPYC).", "r²SCAN single point, 4 runs (8 atoms): from 13 s (162 k-points, light settings) to 31 s (480 k-points) on 4 vCPUs (AMD EPYC), summing to 85 s.", "r²SCAN relaxation (8 atoms, 225 k-points, 5 steps): 12 s on 16 vCPUs (AMD EPYC).", "r²SCAN single point with band energies (8 atoms, 240 k-points, bands at 208 k-points): 11 s on 16 vCPUs (Intel Xeon).", "r²SCAN single point with density of states (8 atoms, 96 k-points, 768-point k-mesh for the density of states): 25 s on 4 vCPUs (AMD EPYC).", "r²SCAN+SOC single point with density of states (8 atoms, 96 k-points, 768-point k-mesh for the density of states): 24 s on 16 vCPUs (AMD EPYC).", "Together these used 21 vCPU-minutes."]}}